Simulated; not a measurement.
{"formula": "Sr3Ni4Cu4", "space_group": "I-43m", "property": "optical response and colour of a metal", "method": {"name": "r²SCAN", "program": "dft", "known_error": "In our tests on 21 metals, its reflectance near 633 nm missed the measured one by 4 percentage points in the median, but by 19 to 28 in copper, TiN and AuAl₂, and in an earlier test by 38 in VN."}, "notes": ["The spectrum is that of independent particles, without local fields or spin–orbit coupling. The free electrons' damping isn't calculated, but taken as 0.1 eV. The transitions between bands are smeared by 0.1 eV, and their lifetimes, which would smooth peaks and dips, are left out.", "A reflectance is a flat surface's at normal incidence, and the colour is that of its mirror reflection in daylight. They and ε are means over polarisations. The film is free-standing and has that mean ε, and the sunlight is AM1.5G. The sphere is far smaller than the wavelength, and a value for a range is a mean over photon energy.", "r²SCAN puts the filled d bands of Cu too high, so any transitions from them begin too low, in a true metal by some tenths of an eV."], "caution": "Some of these results are doubtful; see the notes after them.", "values": {"unscreened_plasma_energy_of_free_electrons_eV": null, "lowest_plasmon_eV": null, "interband_onset_eV": null, "reflectance_percent": {"450 nm": 55, "550 nm": 53, "633 nm": 57, "650 nm": 57}, "permittivity_at_633_nm": {"ε1": -4.9, "ε2": 16}, "interband_ε2": {"0.5 eV": 27, "0.75 eV": 60, "1 eV": 64, "1.25 eV": 45, "1.5 eV": 24, "2 eV": 16, "3 eV": 8.4, "5 eV": 4.7}, "plasmonic_quality_−ε1/ε2_at_633_nm": 0.31, "colour_CIELAB": {"L*": 79, "a*": 3, "b*": -1, "C*": 3}, "sunlight_absorbed_by_an_opaque_piece_percent": 39, "daylight_through_a_10_nm_film_percent": 30, "absorption_of_a_small_sphere_in_water_um2_per_um3": {"400 to 700 nm": 22, "700 to 1350 nm": 4.6}, "mean_interband_ε2_from_800_to_2500_nm": 48}, "structure": {"cell": {"a": 7.387}, "sites": [["Sr", "6b", 0, 0.5, 0.5], ["Ni", "8c", 0.1156, 0.1156, 0.1156], ["Cu", "8c", 0.3022, 0.3022, 0.3022]], "relaxed_in": "r²SCAN", "starting_structure": "a calculated one from the Alexandria database"}, "ground_state": {"method": "r²SCAN", "program": "dft", "energy_above_hull_meV_per_atom": 46, "magnetic_order": "none"}, "notes_on_the_results": {"notes": ["In this method it is a semimetal, whose few free carriers depend on how the Fermi level is smeared. Their plasma energy comes out about 1.0 eV, which is too rough to count as a value, and the plasmon gets none either.", "Up to 8 eV, the mean ε₂ of the transitions between bands has local peaks of 64 at 1.0 eV and 6.9 at 4.2 eV. It is already over 1 at 0.3 eV, the lowest energy that is looked at, so no onset is given.", "Between 0.5 and 5 eV, a small sphere of it in water absorbs with its most prominent peak at 3.48 eV, where its cross-section for each volume is 72 μm² per μm³ and ε is −2.4 + 4.9i. By 5 eV that cross-section has risen further, to 101. The sphere's plasmon needs ε₁ near −3.5 and a small ε₂.", "The remaining notes are on the crystal's structure and ground state.", "The ground state's bands, in r²SCAN, touch or overlap only slightly, and that functional can close a real gap."]}, "run_times": {"this_property": ["r²SCAN single point with independent-particle optics (11 atoms, 7×7×7 k-mesh, 184 bands, k·p interpolation between the k-points): 95 s on 4 vCPUs (AMD EPYC)."]}}